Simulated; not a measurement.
{"formula": "LaCr3(BO3)4", "space_group": "R32", "property": "lattice thermal conductivity", "of": {"temperature_K": 300}, "method": {"name": "the phonons' Boltzmann equation with three-phonon, four-phonon and isotope scattering but none by spins, and wave-like tunnelling between branches, on forces from r²SCAN+U", "program": "The DFT code, phono3py 4.13 and FourPhonon 1.3, with our own scripts for the force constants", "known_error": "In our test of r²SCAN near 300 K on 44 crystals that are bonded in three dimensions, it lay typically 13% above single crystals' measured values and 50% above polycrystals', and one in ten was off by a factor of 2. None of those was a metal or a magnet, or held hydrogen."}, "notes": ["The crystal is taken as perfectly ordered, and any mixing of its elements on one kind of site, as in a solid solution, would usually lower the conductivity, and greatly if their masses differ widely.", "The conductivity is a mean over directions, for the perfect lattice as it is at 0 K, whether or not that survives to this temperature.", "The force constants were fitted to the forces in 70 randomly displaced supercells, with Born charges found by perturbation theory with PBEsol+U, on the crystal as relaxed in that, with a U of 2.8 eV on Cr.", "The forces are those of the ferromagnetic state that was calculated, at 0 K. Heat that the spins carry is left out, and so is their scattering of phonons. That scattering would lower the lattice's part, above all where the spins are disordered. In our test at 300 K, MnF₂, MnO and MnTe, and NiO and Fe₂O₃ with a U, came out at 0.7 to 1.4 times their measured conductivities, but Cr₂O₃ at 3.4 times.", "The strongest bonds set the cubic forces' share, which says little of a loosely held atom.", "The carriers' medians are weighted by the heat that each mode carries, and that of the free path needn't be the product of the other two. These medians follow whichever modes still carry the heat, so more scattering can raise them.", "Branches are counted from the lowest at each wavevector.", "The phonons' mesh has 375 wavevectors, and a listed mode's share of the heat is that of all its equivalent wavevectors together. The modes nearest Γ also stand for the longer waves that the mesh misses, so their shares, and those of the lowest frequencies, depend on the mesh.", "Tunnelling between branches is in the conductivity, and is left out of the shares of the heat and of the medians.", "An element's sites are numbered in the order in which the structure lists them.", "The heat capacity and the diffusivity too are the vibrations' alone.", "Wavevectors q are in the reciprocal axes of the conventional cell.", "The remaining notes are on the crystal's structure and ground state.", "In our tests on oxides, the gap in r²SCAN with a U missed measured ones by 0.5 eV on average, and was about as often too wide as too narrow.", "r²SCAN+U can choose the wrong magnetic order, or give one to a crystal that really has none."], "caution": "The crystal's structure or ground state is in some doubt; see the notes after the results.", "structure": {"cell": {"a": 9.561, "c": 7.587}, "sites": [["La", "3a", 0, 0, 0], ["Cr", "9d", 0.5567, 0, 0], ["B", "3b", 0, 0, 0.5], ["B", "9e", 0.4405, 0, 0.5], ["O", "9e", 0.586, 0, 0.5], ["O", "9e", 0.8552, 0, 0.5], ["O", "18f", 0.0308, 0.2197, 0.1887]], "relaxed_in": "r²SCAN+U (U = 1 eV on Cr)", "starting_structure": "a calculated one from the Alexandria database"}, "values": {"conductivity_W_per_m_K": 8.7, "conductivity_by_axis_W_per_m_K": {"a": 8.9, "b": 8.9, "c": 8.2}, "isotopically_pure_conductivity_W_per_m_K": 8.7, "conductivity_in_100_nm_grains_W_per_m_K": 6.2, "conductivity_by_axis_within_one_100_nm_grain_W_per_m_K": {"a": 6.4, "b": 6.4, "c": 5.8}, "frequency_below_which_heat_is_carried_in_100_nm_grains_cm-1": {"50%": 112, "90%": 268}, "percent_of_heat_by_the_lowest_three_branches_in_100_nm_grains": 43, "lattice_thermal_diffusivity_mm2_per_s": 3.4, "isochoric_heat_capacity_MJ_per_m3_K": 2.55, "heat_carriers": {"median_free_path_nm": 22, "median_speed_km_per_s": 3.1, "median_lifetime_ps": 7.8, "percent_of_heat_capacity_that_carries_half_the_heat": 2.0}, "frequency_below_which_heat_is_carried_cm-1": {"50%": 83, "90%": 233}, "percent_of_heat_by_frequency_cm-1": {"0 to 50": 21, "50 to 100": 36, "100 to 150": 19, "150 to 200": 11, "200 to 250": 5, "250 to 300": 3, "300 to 350": 2, "over 350": 3}, "percent_of_heat_by_branch": {"1": 22, "2": 23, "3": 7, "4": 15, "5": 8, "6": 7, "7 to 60": 19}, "modes_that_carry_the_most_heat": [{"branch": 2, "at": "q = (1/5, 0, 0)", "equivalent_wavevectors": 6, "frequency_cm-1": 38, "speed_km_per_s": 4.8, "lifetime_ps": 47, "percent_of_heat": 7.2}, {"branch": 4, "at": "q = (1/5, 0, 0)", "equivalent_wavevectors": 6, "frequency_cm-1": 67, "speed_km_per_s": 6.4, "lifetime_ps": 17, "percent_of_heat": 4.7}, {"branch": 1, "at": "q = (1/5, 0, 0)", "equivalent_wavevectors": 6, "frequency_cm-1": 29, "speed_km_per_s": 3.8, "lifetime_ps": 42, "percent_of_heat": 4.0}, {"branch": 2, "at": "q = (1/5, 0, 1/5)", "equivalent_wavevectors": 6, "frequency_cm-1": 46, "speed_km_per_s": 3.5, "lifetime_ps": 45, "percent_of_heat": 3.5}, {"branch": 4, "at": "q = (0, 1/5, 1/5)", "equivalent_wavevectors": 6, "frequency_cm-1": 79, "speed_km_per_s": 5.3, "lifetime_ps": 14, "percent_of_heat": 2.4}, {"branch": 2, "at": "q = (0, 1/5, 1/5)", "equivalent_wavevectors": 6, "frequency_cm-1": 58, "speed_km_per_s": 4.1, "lifetime_ps": 17, "percent_of_heat": 1.9}, {"branch": 1, "at": "q = (0, 1/5, 1/5)", "equivalent_wavevectors": 6, "frequency_cm-1": 44, "speed_km_per_s": 3.2, "lifetime_ps": 26, "percent_of_heat": 1.8}, {"branch": 2, "at": "q = (0, 0, 1/5)", "equivalent_wavevectors": 2, "frequency_cm-1": 35, "speed_km_per_s": 3.8, "lifetime_ps": 40, "percent_of_heat": 1.7}], "heat_capacity_weighted_anharmonic_linewidth_percent_of_frequency": 0.98, "cubic_forces_at_classical_thermal_displacements_percent_of_harmonic": 13, "four_phonon_percent_of_heat_carrying_phonons_scattering": 14, "tunnelling_percent_of_conductivity": 5}, "ground_state": {"method": "r²SCAN+U", "program": "dft", "energy_above_hull_meV_per_atom": 8, "magnetic_order": "ferromagnetic", "kind_of_order_is_decided_in_this_method": false}, "notes_on_the_results": {"notes": ["The conductivity would be 17% higher without four-phonon scattering, and unchanged in the relaxation-time approximation.", "Our own correction for the longest sound waves, which phono3py's mesh samples poorly, gives 12% of the conductivity.", "The grains' walls are taken to scatter every phonon. The conductivity in grains includes 0.43 W/(m K) of tunnelling, which was calculated again with the walls' scattering added to the modes' widths. The values by axis within one grain include tunnelling.", "Tunnelling isn't calculated again for the mean values without four-phonon scattering and with one isotope of each element, but is held at 0.46 W/(m K).", "By the fitted force constants, the lowest optical mode at Γ is 45 cm⁻¹, with 48% of its kinetic energy on La, 38% on O (22% on O3 and 11% on O1) and 11% on Cr; and the lowest mode of the waves that double the cell, at q = (1/2, 0, 1/2), is 55 cm⁻¹, with 68% of its kinetic energy on La and 20% on O (15% on O3). A mode can be low because its atoms are heavy, so these shares needn't show which atom is held most loosely.", "A separate calculation of its harmonic spectrum, by frozen waves, found no imaginary mode at its own wavevectors.", "The remaining notes are on the crystal's structure and ground state.", "The magnetic order is undecided, since the lowest states are too close to rank with confidence.", "The gap depends on the order: in r²SCAN+U and on the same k-points, another state, with a net moment of 3.0 μB per formula unit, has a gap that is 0.26 eV wider."]}, "run_times": {"this_property": ["Drawing of randomly displaced supercells: 3 s on 4 vCPUs (Intel Xeon).", "r²SCAN+U single point, 74 runs (spin-polarised): from 8 s (80 atoms, 2 k-points) to 45 s (100 atoms, 9 k-points) on 16 vCPUs (AMD EPYC), summing to 22 min.", "PBEsol+U single point (20 atoms, 54 k-points, spin-polarised): 23 s on 4 vCPUs (Intel Xeon Platinum 8488C).", "PBEsol+U single point (20 atoms, 6×6×6 k-mesh, spin-polarised): 3 s on one H100 GPU.", "PBEsol+U relaxation (20 atoms, 54 k-points, spin-polarised, 6 steps): 4 s on one H100 GPU.", "PBEsol+U single point with band energies, 2 runs (20 atoms, 6×6×6 k-mesh, spin-polarised): 32 s (bands at 63 k-points) and 49 s (bands at 9 k-points) on 4 vCPUs.", "PBEsol+U DFPT permittivity and Born charges with their ground state (20 atoms, 100 k-points, spin-polarised): 59 s on one H100 GPU.", "phono3py and FourPhonon, phonon Boltzmann transport with three-phonon scattering and randomly sampled four-phonon processes, after a fit of force constants to given forces (20 atoms, 375 three-phonon q-points): 5.3 min on 16 vCPUs (AMD EPYC).", "Together these used 7.5 vCPU-hours and 66 s of an H100."]}}